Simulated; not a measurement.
{"formula": "BaCaAuN", "space_group": "Cmcm", "property": "electric field gradients and quadrupole couplings", "method": {"name": "r²SCAN", "program": "dft", "known_error": "These runs use's own PAW data, which differ from the ground state's."}, "notes": ["The gradients are for atoms at rest. Vzz is the tensor's principal value of largest size. A coupling is the size of eQVzz/h, for the isotope's tabulated quadrupole moment Q (Stone, IAEA, INDC(NDS)-0833, 2021).", "Spin–orbit coupling is left out, which can move the gradients at and beside Au. In our tests it moved some heavy elements' by next to nothing, and Bi's in Bi₂Se₃ by over half.", "The remaining notes are on the crystal's structure and ground state.", "The ground state's two gaps alone don't show whether spin–orbit coupling has inverted the bands."], "caution": "Some of these results are doubtful; see the notes after them.", "structure": {"cell": {"a": 3.842, "b": 19.836, "c": 4.98}, "sites": [["Ba", "4c", 0, 0.1056, 0.25], ["Ca", "4c", 0, 0.2778, 0.25], ["Au", "4c", 0, 0.4584, 0.25], ["N", "4c", 0, 0.7023, 0.25]], "relaxed_in": "r²SCAN", "starting_structure": "a calculated one, made by putting other elements into a structure from the Materials Project or the Crystallography Open Database and relaxing it with the learned potential PET-OMat"}, "values": {"sites": {"Ba": {"Vzz_1e21_V_per_m2": 10.8, "asymmetry": 0.18, "isotope": "137Ba", "quadrupole_coupling_size_MHz": 61.5, "highest_NQR_line_MHz": 30.9}, "Ca": {"Vzz_1e21_V_per_m2": -4.24, "asymmetry": 0.9, "isotope": "43Ca", "quadrupole_coupling_size_MHz": 4.18, "highest_NQR_line_MHz": 0.819}, "Au": {"Vzz_1e21_V_per_m2": 10.8, "asymmetry": 0.73, "Vzz_axis": "along a", "isotope": "197Au", "quadrupole_coupling_size_MHz": 143, "highest_NQR_line_MHz": 77.4}, "N": {"Vzz_1e21_V_per_m2": -0.91, "asymmetry": 0.23, "isotope": "14N", "quadrupole_coupling_size_MHz": 0.449, "highest_NQR_line_MHz": 0.362}}}, "ground_state": {"method": "r²SCAN", "program": "dft", "energy_above_hull_meV_per_atom": 0, "magnetic_order": "none"}, "notes_on_the_results": {"notes": ["By Löwdin's projections in the DFT code, Au's d orbitals hold 9.77 electrons, and dxy + dx²−y² − (dxz + dyz)/2 − dz² is −0.01, with z along the axis of Vzz. These counts move charge from anions to cations, so they compare only between sites with like neighbours, and to about 0.03 electron. A positive imbalance makes Vzz more positive, but uneven p orbitals, which aren't counted, often outweigh it.", "The gradient at Au is less sure than the known error says. Those of linear gold(I) were 11 to 38% too small, and those of square-planar gold(III) up to 1.9 mm/s off, most of all where the measured one is near zero.", "Where the asymmetry is near 1, Vzz's sign and axis say little.", "The remaining notes are on the crystal's structure and ground state.", "In r²SCAN, a gap as narrow as this crystal's is often half the real one, or less."]}, "run_times": {"this_property": ["r²SCAN single point with electric field gradients (8 atoms, 200 k-points): 27 s on 4 vCPUs (Intel Xeon).", "r²SCAN single point (8 atoms, 200 k-points): 16 s on 4 vCPUs (AMD EPYC).", "Together these used 2.9 vCPU-minutes."]}}